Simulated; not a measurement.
{"formula": "Cd4ZnS5", "space_group": "R3m", "property": "point defect", "of": {"defect": "Zn vacancy"}, "method": {"name": "HSE06 supercell at one k-point, with the atoms held where r²SCAN left them after a search in PBEsol, and corrected for its size", "program": "VASP 6.6.1, with our DFT code for the band gap and the permittivities, and pydefect 0.10.1 for the correction", "known_error": "This sort of defect wasn't checked systematically, but donors' levels deeper than 0.1 eV were 0.3 eV from measured ones on average, and anion vacancies' 0.5 eV; it binds localised holes less deeply than our study in r²SCAN, by up to 2 eV in the widest gaps."}, "notes": ["Charges from +2 to −2 were calculated, in a supercell of 70 atoms whose images lie 10.8 Å apart. There, at one mean-value k-point, away from Γ, VASP relaxed 27 defect structures with PBEsol, and then, with r²SCAN, the best at each charge that the defect held. A relaxation stops, often at its first step in the second functional, once it is predicted to gain under 4 meV more in the first or 8 meV in the second, and that gain is counted. One that runs out of steps may have up to 50 meV left. The size correction (after Kumagai and Oba) uses a static permittivity of 8.9 to 9.4 by axis.", "At a charge of 0 or above, the vacancy's holes can bond the anions around it in many ways. So further starting structures brought those anions together, or moved one towards the empty site. The most promising new structures, if any, were also relaxed in r²SCAN, and count where it finds them clearly lower. A still lower one isn't ruled out.", "Only the nearest neighbours are listed, so longer bonds may be left out.", "The remaining notes are on the crystal's structure and ground state.", "The gap in r²SCAN is typically 20 to 30% too narrow, by our tests."], "caution": "Some of these results are doubtful; see the notes after them.", "values": {"host_band_gap_eV": 2.2, "stable_charges": [2, 0, -2], "further_charges_may_be_stable": true, "transition_levels": [{"charges": "+2/0", "above_valence_band_eV": 0.78, "below_conduction_band_eV": 1.42}, {"charges": "0/-2", "above_valence_band_eV": 1.14, "below_conduction_band_eV": 1.06}]}, "structure": {"cell": {"a": 4.078, "c": 50.371}, "sites": [["Cd", "3a", 0, 0, 0], ["Cd", "3a", 0, 0, 0.1963], ["Cd", "3a", 0, 0, 0.4019], ["Cd", "3a", 0, 0, 0.5981], ["Zn", "3a", 0, 0, 0.7988], ["S", "3a", 0, 0, 0.0503], ["S", "3a", 0, 0, 0.2465], ["S", "3a", 0, 0, 0.4524], ["S", "3a", 0, 0, 0.6484], ["S", "3a", 0, 0, 0.8449]], "relaxed_in": "r²SCAN", "starting_structure": "a calculated one from the Alexandria database"}, "ground_state": {"method": "r²SCAN", "program": "our DFT code", "energy_above_hull_meV_per_atom": 24, "magnetic_order": "none"}, "notes_on_the_results": {"notes": ["VASP then ran HSE06 on five of the defect's structures and on the perfect cell, with the atoms held. Those are the states that were stable in r²SCAN or might become so, and the hybrid hasn't tested any other charge. The valence-band top is the perfect cell's highest level, moved by r²SCAN's step from its k-point to the true top, and the gap of 2.2 eV is HSE06's by our DFT code.", "As the Fermi level rises through the gap, the defect's charge goes from +2 to 0, then −2. (+2/0) lies 0.78 eV above the valence-band top and 1.42 eV below the conduction-band bottom. It takes more than one electron at once, and there the charge +1 lies at most 0.78 eV higher (which is what a free hole adds to the charge of 0), so the size of any negative U isn't known. (0/−2) lies 1.14 eV above the valence-band top and 1.06 eV below the conduction-band bottom. It takes more than one electron at once (negative U), and there the charge −1 lies 0.27 eV higher.", "Counting from the valence-band top, the study from r²SCAN's energies, in the same gap, has (+2/0) at 0.66 eV; (0/−1) unsettled at 0.80 eV; (−1/−2) at 1.19 eV. That study's energy at a charge of −1 isn't plain r²SCAN's, whose self-interaction tends to spread a carrier. The trapped hole's energy is taken from its orbital, as calculated in the same structure without that carrier.", "At a charge of −2, its 4 nearest S (at first 2.33 to 2.44 Å away) move by up to 0.2 Å outwards and 0.1 Å inwards. At a charge of 0, one S atom nearby moves 1.1 Å, and then has 1 S at 2.11 Å and 1 Zn at 2.36 Å, while one other S atom moves 1.1 Å. At a charge of +2, one S atom nearby moves 2.5 Å, into the empty site, and then has 2 S at 2.09 Å.", "With self-interaction taken out, the study in r²SCAN traps a hole 1.19 eV from the valence-band top, at a charge of −1. Methods can differ by half an eV or more on such a carrier, even on one structure."]}, "run_times": {"this_property": ["Our DFT code, r²SCAN single point (10 atoms, 49 k-points): 5 s on 4 vCPUs (AMD EPYC 9R45).", "Our DFT code, HSE06 single point (10 atoms, 49 k-points): 45 s on 16 vCPUs (AMD EPYC).", "Our DFT code, r²SCAN single point with band energies (10 atoms, 100 k-points, bands at 4 k-points): 14 s on 4 vCPUs (Intel Xeon 6975P-C).", "Our DFT code, r²SCAN DFPT Γ-point phonons, permittivity and Born charges with their ground state (10 atoms, 100 k-points, further k-points of its own for the field's response): 55 s on 16 vCPUs (AMD EPYC).", "pydefect, finite-size charge corrections, 37 runs: 2 to 4 s each on 4 vCPUs, summing to 87 s.", "Its runs, timed or not, include those on the perfect crystal, and the semilocal search for the defect's structures."]}}